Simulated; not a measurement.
{"material": "amorphous Ta₄₈Hf₂₆Al₁₅Nb₁₁ oxide", "nominal_atomic_percent": {"Al": 4.66, "Hf": 8.07, "Nb": 3.42, "O": 68.94, "Ta": 14.91}, "how_its_cells_were_made": "The learned potential PET-MAD-S 1.6 cooled 6 melts of about 100 atoms (starting temperature 4000 to 4400 K) at 88 to 98 K/ps, with its pressure corrected to DFT's, to 45% of their starting temperature, and then to 300 K in a few ps. VASP, in r²SCAN+rVV10 without spin, then relaxed each glass's atoms and volume at 0 K. Springs kept the hot anions from pairing. So fast a quench leaves more disorder than a real glass has, and the composition may really crystallise or unmix.", "cell": "Number 2 of 6. One cell's values scatter about the glass's.", "atoms_in_the_cell": {"Al": 4, "Hf": 8, "Nb": 3, "O": 67, "Ta": 15}, "structure": {"method": "A learned potential's quench, last relaxed in r²SCAN+rVV10 by our DFT code.", "cubic_cell_side_angstrom": 10.69, "positions_angstrom": {"Al": [[6.32, 5.72, 5.84], [8.06, 2.81, 9.21], [5.74, 1.27, 0.15], [3.3, 4.34, 6.31]], "Hf": [[5.95, 5.4, 0.21], [8.91, 3.58, 5.42], [4.17, 5.5, 3.6], [7.89, 5.8, 2.94], [9.96, 9.23, 1.83], [9.23, 8.63, 9.17], [2.94, 4.42, 0.65], [0.39, 1.84, 0.22]], "Nb": [[9.25, 7.59, 5.36], [4.26, 1.88, 3.14], [2.99, 1.99, 8.6]], "O": [[6.82, 2.1, 8.16], [7.72, 1.8, 5.56], [2.63, 0.25, 7.7], [7.02, 9.92, 4.36], [1.94, 5.98, 10.36], [10.66, 4.28, 6.25], [10.64, 0.07, 0.89], [4.54, 10.66, 3.75], [2.12, 7.12, 6.6], [1.7, 8.38, 8.83], [8.14, 1.17, 3.04], [5.49, 0.4, 6.48], [10.27, 10.21, 8.35], [10.46, 7.97, 10.67], [1.91, 0.66, 9.93], [9.34, 7.34, 7.55], [1.58, 2.86, 1.46], [6.76, 6.23, 7.6], [9.97, 10.14, 3.59], [5.77, 1.93, 1.84], [4.54, 4.16, 10.21], [3.09, 7.08, 3.82], [8.3, 6.86, 9.86], [10.52, 3.21, 4.03], [7.38, 1.96, 10.67], [2.18, 9.47, 3.35], [10.02, 1.18, 5.87], [7.27, 9.0, 8.68], [6.93, 6.84, 1.53], [9.57, 5.71, 1.62], [3.48, 0.75, 1.61], [2.54, 4.42, 4.71], [8.67, 7.65, 3.55], [4.09, 2.89, 7.13], [8.83, 3.8, 7.67], [4.55, 5.42, 5.81], [1.26, 2.18, 7.38], [9.53, 2.75, 1.21], [10.48, 5.38, 8.93], [8.14, 3.83, 3.56], [7.48, 4.48, 9.65], [2.4, 1.86, 3.86], [1.85, 3.17, 9.66], [2.15, 4.7, 7.65], [0.61, 7.79, 2.33], [5.69, 10.23, 0.29], [9.91, 2.44, 9.28], [5.13, 2.46, 4.64], [3.03, 8.98, 0.46], [6.92, 4.37, 1.6], [5.98, 8.12, 6.23], [0.28, 7.31, 4.95], [1.59, 5.22, 2.2], [8.9, 9.34, 5.92], [3.63, 9.05, 5.63], [1.08, 9.7, 5.85], [8.22, 9.19, 0.75], [8.34, 5.8, 5.39], [4.43, 1.5, 9.63], [4.34, 5.78, 1.51], [4.47, 9.31, 8.57], [6.12, 5.96, 4.02], [6.78, 4.01, 6.09], [5.72, 7.41, 10.13], [5.2, 8.62, 2.31], [3.71, 3.68, 2.55], [4.1, 6.68, 8.39]], "Ta": [[1.5, 3.43, 3.37], [5.37, 9.74, 5.27], [2.08, 8.22, 4.94], [0.46, 6.45, 1.1], [8.5, 5.72, 8.46], [2.31, 6.53, 8.35], [0.2, 3.76, 8.0], [5.78, 8.0, 8.16], [0.59, 0.32, 7.0], [2.81, 9.71, 9.42], [3.58, 9.69, 2.18], [8.66, 0.2, 4.67], [6.42, 8.57, 0.82], [6.05, 2.31, 6.51], [7.83, 2.63, 1.92]]}}, "density": {"method": "The volume that VASP's r²SCAN+rVV10 gave after the learned potential's quench.", "known_error": "It was 4% from the measured density (root mean square) in 45 oxide glasses and dense films.", "g_per_cm3": 7.61}, "thermal_conductivity": {"method": "Calculated by the harmonic theory of Allen and Feldman, in r²SCAN+rVV10 without spin, by our plane-wave PAW DFT code. That relaxed the cell's atoms again at its volume, to 0.003 eV/Å, and found its force constants by perturbation theory, at 500 eV and Γ. They were interpolated to 4×4×4 wavevectors, with the long-ranged forces of the Born charges. A mode's diffusivity sums its couplings to the others by the heat flux, and we gave that sum's delta function a Gaussian's standard deviation of 1.2 meV, which is four spacings of the lower half of the modes. The modes have Bose–Einstein statistics, and the structure is frozen at every temperature. Anharmonicity, the long free paths of sound waves, any electrons' heat and a film's interfaces are left out.", "known_error": "It usually reads low, and it failed its check on films. For about 55 bulk oxide glasses at room temperature, it gave a median 0.8 of the measured value, and 0.65 to 1.1 for eight in ten. About a quarter of those were measured as diffusivities, which we multiplied by our own heat capacities. For 19 oxide and nitride films the median was 0.8 too, but that range was 0.5 to 1.6, and it predicted the changes between one laboratory's films no better than assuming none. In–Zn and In–Ga–Zn oxides read 0.45 to 0.75, and no oxide of Hf or Zr could be checked. Other temperatures are nearly unchecked, and the cold values can be much lower still, as Si₃N₄'s was at 100 K.", "cautions": ["Some of these results are doubtful; see the notes after them."], "at_300_k_w_per_m_k": 0.775, "along_x_y_and_z_at_300_k_w_per_m_k": [0.81, 0.75, 0.765], "by_temperature_w_per_m_k": {"100 K": 0.395, "150 K": 0.538, "200 K": 0.643, "250 K": 0.719, "300 K": 0.775, "400 K": 0.847, "500 K": 0.889, "600 K": 0.915}, "notes_on_the_results": {"cautions": ["In this cell, some interpolated modes away from Γ are imaginary, and are left out."]}}, "dielectric_response": {"method": "Perturbation theory in r²SCAN+rVV10 by our DFT code, on a shifted 2×2×2 mesh, with the ions' part from the harmonic modes at Γ. One soft mode can dominate that part in a cell.", "known_error": "These weren't themselves checked against measurements. In 356 oxide cells both constants were a median 2% above those of a method in VASP, whose static constant erred by about 25% against measured oxides. That one was 1.6 to 1.8 times too high for five of nine films with much La or Zr, and only 0.4 to 0.6 of the four highest measured constants, those of Nb₂O₅, SrTa₂O₆, LaLuO₃ and a bismuth borate.", "electronic_dielectric_constant": 4.36, "static_dielectric_constant": 21.0, "mean_born_charges_e": {"Al": 3.27, "Hf": 5.27, "Nb": 5.77, "O": -2.45, "Ta": 6.09}}, "run_times": ["r²SCAN+rVV10 relaxation, perturbation theory with a field and Allen–Feldman sums in our DFT code (97 atoms): 609 s on 16 vCPUs (AMD EPYC)."]}